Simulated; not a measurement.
{"formula": "CsTiSnBr6", "space_group": "C2", "property": "band gap", "method": {"name": "HSE06, without phonons or spin–orbit coupling, but for the values that name the coupling", "program": "dft", "known_error": "In our tests on 44 magnetic insulators of 3d metals, HSE06 missed the measured gap, mostly an edge of absorption, by 0.7 eV on average, and was usually too wide."}, "notes": ["Excitations within a partly filled d shell can absorb light far below this gap.", "That is with the moments along c, and is only an estimate, since a magnet's band edges may be other states in the two methods.", "Coordinates of k are in the reciprocal axes of the conventional cell.", "The remaining notes are on the crystal's structure and ground state.", "r²SCAN+U+rVV10 can choose the wrong magnetic order, or give one to a crystal that really has none.", "A U can give moments to a compound with one d electron that really has none, as it does the metal SrVO₃, and VO₂, whose ions really pair.", "With a U, an order of the d orbitals can distort a crystal far more than it really does."], "caution": "The crystal's structure or ground state is in some doubt; see the notes after the results.", "values": {"band_gap_eV": 2.51, "gap_type": "direct", "valence_top_at": "zone-boundary point k = (0.5, 0.5, 0)", "conduction_bottom_at": "zone-boundary point k = (0.5, 0.5, 0)", "least_direct_gap_eV": 2.51, "band_gap_with_spin_orbit_eV": 2.5, "sizes_of_the_largest_moments_within_atomic_spheres_μB": {"Ti": 0.87}}, "structure": {"cell": {"a": 7.874, "b": 11.616, "c": 7.438, "beta": 93.09}, "sites": [["Cs", "2a", 0, 0, 0], ["Ti", "2b", 0, 0.3382, 0.5], ["Sn", "2b", 0, 0.6926, 0.5], ["Br", "4c", 0.1456, 0.5048, 0.6923], ["Br", "4c", 0.1854, 0.1917, 0.6979], ["Br", "4c", 0.2246, 0.3291, 0.265]], "relaxed_in": "r²SCAN+U+rVV10 (U = 1.4 eV on Ti)", "starting_structure": "a calculated one from the Alexandria database"}, "ground_state": {"method": "r²SCAN+U+rVV10", "program": "dft", "energy_above_hull_meV_per_atom": 66, "band_gap_eV": 1.67, "band_gap_with_spin_orbit_eV": 1.66, "magnetic_order": "ferromagnetic", "kind_of_order_is_decided_in_this_method": false}, "notes_on_the_results": {"notes": ["Both edges belong to the majority spin.", "The conduction bands are as low at a point near k = (0.5, 0.06, −0.1), to within 0.01 eV.", "The gap with spin–orbit coupling is HSE06's, less the 0.01 eV that the coupling takes from the gap in r²SCAN+U+rVV10 on this structure.", "The remaining notes are on the crystal's structure and ground state.", "The crystal's relaxation moved far from the starting structure.", "The crystal's relaxation began in space group P312 with 9 atoms in the primitive cell, and didn't keep that symmetry.", "The magnetic order is undecided, since the lowest states are too close to rank with confidence. The spins lie 7.0 Å or more apart and hardly couple, so they would be paramagnetic at all but the lowest temperatures."]}, "run_times": {"this_property": ["HSE06 single point with band energies (9 atoms, 3×3×3 k-mesh, bands at 7 k-points, spin-polarised): 62 s on 16 vCPUs (Intel Xeon)."]}}